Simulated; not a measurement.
{"formula": "Tl3Br2Cl", "space_group": "Immm", "property": "refractive index and optical absorption", "method": {"name": "r²SCAN+rVV10 by independent particles, moved to HSE06's gap, without excitons, local fields, phonons or spin–orbit coupling", "program": "dft", "known_error": "In our tests on 54 crystals with direct gaps over 1.2 eV, it missed the refractive index measured below the gap by 3% on average, while Abbe numbers were about a quarter too high, and absorption near the edge was often only half the measured."}, "notes": ["The onsets share the error of HSE06's gap. In our tests on ten halides of Tl or Pb, HSE06 without spin–orbit coupling missed the measured gap by 0.3 eV on average, either way.", "In our tests on five halides of Tl or Pb, HSE06's gap with the coupling was 0.4 to 1.0 eV narrower than the measured one.", "Coordinates of k are in the reciprocal axes of the conventional cell.", "The remaining notes are on the crystal's structure and ground state.", "Without spin–orbit coupling, the gap in r²SCAN+rVV10 of a halide of Tl or Pb is typically about 10% too narrow.", "With spin–orbit coupling a gap in r²SCAN+rVV10 is usually too narrow, so it needn't be nearer the real one than the gap without."], "caution": "Some of these results are doubtful; see the notes after them.", "structure": {"cell": {"a": 4.619, "b": 6.529, "c": 13.801}, "sites": [["Tl", "2a", 0, 0, 0], ["Tl", "4i", 0, 0, 0.3418], ["Br", "4j", 0.5, 0, 0.1701], ["Cl", "2d", 0.5, 0, 0.5]], "relaxed_in": "r²SCAN+rVV10", "starting_structure": "a calculated one from the Alexandria database"}, "values": {"refractive_index_at_long_wavelengths": 2.17, "electronic_permittivity": 4.71, "refractive_index_at_589_nm": 2.29, "birefringence_at_long_wavelengths": 0.003, "birefringence_at_589_nm": 0.005, "abbe_number": 11, "onset_of_direct_absorption_at_1_per_μm_eV": 2.82, "onset_above_band_gap_eV": 0.03, "onset_of_direct_absorption_at_10_per_μm_eV": 3.81, "direct_absorption_at_589_nm_per_μm": 0, "efficiency_of_an_ideal_solar_cell_0.5_μm_thick_by_direct_absorption_percent": 6.5}, "ground_state": {"method": "r²SCAN+rVV10", "program": "dft", "energy_above_hull_meV_per_atom": 38, "magnetic_order": "none"}, "notes_on_the_results": {"notes": ["Every transition is moved up by 0.45 eV, which makes the least direct gap 2.79 eV, as in HSE06. That is also its band gap.", "The transition across r²SCAN+rVV10's least direct gap, at the zone-boundary point k = (0.5, 0.5, 0), is allowed: its Kane energy 2|p|²/m is 1.42 eV, as a mean over polarisations (2.7 along a, 1.5 along b and 0.00 along c).", "Up to 10 eV, the mean ε₂, smoothed by 0.1 eV, has a peak of 10 at 5.8 eV.", "Sunlight (AM1.5G) offers 3.2 mA/cm² above the band gap of 2.79 eV, of which a film 500 nm thick on a mirror, with no reflection at its front, absorbs 2.8. With only the radiative loss of a perfect absorber with that gap, a film's efficiency would be 6.5%.", "Spin–orbit coupling, which is left out, narrows the least direct gap by 0.23 eV, and may move the onsets by as much. The Abbe number would be lower, with the edge so near to blue light."]}, "run_times": {"this_property": ["HSE06 single point with band energies (6 atoms, 48 k-points, bands at 3 k-points): 7 s on 16 vCPUs (AMD EPYC).", "r²SCAN+rVV10 single point with independent-particle optics (6 atoms, 72 k-points, 67 bands, k·p interpolation between the k-points): 22 s on 4 vCPUs (Intel Xeon).", "r²SCAN+rVV10 single point with independent-particle optics (6 atoms, 72 k-points, 1 k-point for the optics, 13 empty bands): 14 s on 4 vCPUs (Intel Xeon).", "Together these used 4.3 vCPU-minutes."]}}